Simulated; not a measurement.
{"formula": "TlCaPO4", "space_group": "P2_1/m", "property": "orbital make-up of the electronic states", "method": {"name": "r²SCAN+rVV10, with Löwdin's projections of the states", "program": "our DFT code", "known_error": "In our tests on 61 crystals, our DFT code and VASP agreed within 0.05 eV on a centre and 1 point on a share nine times in ten, but another choice of orbitals often changes a share by 10 to 60% of itself, and typically moves a centre by 0.1 eV, or by 0.3 for an early metal's d and 0.7 for a metal's p."}, "notes": ["Our DFT code projects the states on free atoms' orbitals, made orthogonal by Löwdin's method, and our own script averages over energy, so counts and shares are approximate.", "A shell's centre is the mean energy of the middle 80% of its filled states, over all its element's atoms, and its marks are the means around their 10% and 90% points. Its count includes its share of the bonds, so a formally empty shell has one too.", "What a shell has below the lowest energy that is counted, as in the 2s bands of N, O and F, is left out, so its count can be short.", "Energies are from the valence-band top, and states are counted down to −12 eV, or −17 for Tl 6s. A shell may have gaps between its marks, so its centre is a mean and needn't be a level. Weight in a distant band can pull a mark far out, and the centre too.", "The shares of the highest filled and the lowest empty state are means over any states that are degenerate with them. Those within 0.3 eV can differ, since a flatter band nearby can outweigh that state.", "The rest of the states lies in shells that aren't named, such as most elements' outer s, or in no orbital, as between the atoms. Most metals' empty p shells aren't projected on, so their neighbours' counts and shares take in part of that weight.", "The empty d shell of Ca is projected on for the shares, and not for the counts.", "The d shell of Ca is wide enough to take in part of the neighbours' states, so its weight in the filled states can be too high.", "These states are calculated without spin–orbit coupling, which would split Tl 6p.", "The remaining notes are on the crystal's structure and ground state.", "The gap in r²SCAN+rVV10 is typically 20 to 30% too narrow, by our tests.", "With spin–orbit coupling a gap in r²SCAN+rVV10 is usually too narrow, so it needn't be nearer the real one than the gap without."], "values": {"filled_shells": {"Tl 6s": {"electrons_per_atom": 1.9, "centre_eV": -2.13, "lower_mark_eV": -4.7, "upper_mark_eV": -0.2}, "Tl 6p": {"electrons_per_atom": 0.5, "centre_eV": -2.62, "lower_mark_eV": -5.3, "upper_mark_eV": -0.6}, "P 3p": {"electrons_per_atom": 1.1, "centre_eV": -4.53, "lower_mark_eV": -5.0, "upper_mark_eV": -3.4}, "O 2p": {"electrons_per_atom": 5.1, "centre_eV": -2.19, "lower_mark_eV": -5.2, "upper_mark_eV": -0.3}}, "shares_within_0.3_eV_of_the_valence_band_top_percent": {"O 2p": 85, "Tl 6s": 11, "Ca 3d": 1, "Tl 6p": 1, "the rest": 2}, "shares_within_0.3_eV_of_the_conduction_band_bottom_percent": {"Tl 6p": 79, "O 2p": 8, "Ca 3d": 2, "P 3p": 1, "Tl 6s": 1, "the rest": 9}, "shares_of_the_highest_filled_state_percent": {"O 2p": 73, "Tl 6s": 22, "Tl 6p": 2, "Ca 3d": 1, "the rest": 2}, "shares_of_the_lowest_empty_state_percent": {"Tl 6p": 81, "O 2p": 6, "Ca 3d": 1, "P 3p": 1, "the rest": 10}}, "structure": {"cell": {"a": 5.709, "b": 5.443, "c": 7.394, "beta": 106.75}, "sites": [["Tl", "2e", 0.2164, 0.25, 0.4167], ["Ca", "2e", 0.2664, 0.25, 0.9361], ["P", "2e", 0.7332, 0.25, 0.8431], ["O", "2e", 0.8882, 0.25, 0.7038], ["O", "2e", 0.9072, 0.25, 0.0469], ["O", "4f", 0.4367, 0.5229, 0.1844]], "relaxed_in": "r²SCAN+rVV10", "starting_structure": "a calculated one from the Alexandria database"}, "ground_state": {"method": "r²SCAN+rVV10", "program": "our DFT code", "energy_above_hull_meV_per_atom": 55, "magnetic_order": "none"}, "run_times": {"this_property": ["Our DFT code, r²SCAN+rVV10 single point with density of states, 2 runs (14 atoms, 100 k-points, 800-point k-mesh for the density of states): 36 to 40 s each on 16 vCPUs (Intel Xeon).", "Of these, the runs added for the analysis of the shells (methods run: r²SCAN+rVV10) used 9.6 vCPU-minutes.", "Of these, the runs added for the analysis of the band edges (methods run: r²SCAN+rVV10) used 11 vCPU-minutes.", "A calculation may also rest on runs that weren't added for it."]}}